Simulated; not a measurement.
{"material": "In(101) on HfN(001) (rock salt structure)", "family": "metal films on conducting carbides and nitrides", "design": {"metal": "In(101)", "substrate": "HfN(001)"}, "interface": "In(101) on HfN(001) (rock salt structure)", "metal_structure": "body-centred tetragonal", "model": "A clean film on a clean face, at 0 K. It is strained to a common cell with at least six of its atoms to a layer, and never to a smaller one or a multiple of that, even where the two lattices match, so it usually meets the face at many different sites. The work of adhesion is the work to part them, or twice the metal's surface energy if that is less. The contact angle follows from it by the Young–Dupré equation.", "method": "r²SCAN+rVV10 with PAW at 450 eV, in the DFT code. The learned potential PET-MAD searched for the face's reconstruction and the film's placing, and DFT relaxed the lowest that it found, with the ceramic's lower half held and the film's outer layers rigid. There is no dipole correction. Each material's crystal and surface energy, and an insulator's band edges, were calculated once beforehand, and aren't among this design's timed runs.", "check_against_measurements": {"summary": "The work of adhesion was compared with published wetting, mostly read at second hand (Samsonov 1980, Xiao 1996, Nicholas 1998, Frage 2002, and others). Nearly all is of liquid drops, whose works were divided by 0.78, the median ratio of the liquids' measured tensions to the calculated surface energies. Only six pairs on these crystals were scored, too few for a verdict. Changes between Ag, Cu, Co and Ni on TiN were 0.89 J/m² off, against 1.68 for predicting none. The one change of substrate was 2.7 J/m² off, against a single doubtful angle for Co on ZrN, so the least change is supported only for a change of metal. On TiN and TiC, Ag, Cu, Co and Sn came out 0.5 to 1.2 J/m² too high. Pairs that reacted in the laboratory or were disputed were left out, though some are allowed here, such as Co on TiC. The angle was not scored, and the height is unchecked. Those six are all on the rock salt structure. Two that were found later, Cu on Mo₂C and Ag on Ti₂SnC, were missed by 0.1 and 0.2 J/m². The second was calculated to wet fully, so its value is just twice silver's surface energy. The other structures are unchecked, as are films of Sb, Bi and compounds.", "properties": {"work of adhesion": {"bar": "missed, with an error in a change of 1.30 J/m² where at most 0.45 was allowed, on 4 independent changes where 8 were needed", "least_change_taken_as_resolved": "1.5 J/m²"}}}, "work_of_adhesion_J_per_m2": 1.03, "work_to_part_J_per_m2": 1.67, "work_to_part_before_sides_relax_J_per_m2": 2.17, "work_to_part_by_PET_MAD_J_per_m2": 0.86, "contact_angle_degrees": 0, "metal_surface_energy_J_per_m2": 0.52, "ceramic_surface_energy_mean_of_both_faces_J_per_m2": 2.04, "first_layer_above_highest_ceramic_atom_angstrom": 2.76, "first_layer_to_nearest_ceramic_atom": {"In–N": {"least_angstrom": 2.76, "mean_angstrom": 3.27}, "In–Hf": {"least_angstrom": 3.04, "mean_angstrom": 3.13}}, "area_angstrom2": 112.1, "film_principal_strains": [0.005, -0.0213], "angle_as_laid_between_film_shortest_in_plane_bond_and_face_shortest_repeat_degrees": 41.6, "k_mesh": [3, 3, 1], "structure_relaxed_by_PET_MAD": {"cell_angstrom": [[3.193, 9.578, 0.0], [-9.578, 6.385, 0.0], [0.0, 0.0, 28.896]], "elements": ["N", "N", "N", "N", "N", "N", "N", "N", "N", "N", "N", "Hf", "Hf", "Hf", "Hf", "Hf", "Hf", "Hf", "Hf", "Hf", "Hf", "Hf", "N", "N", "N", "N", "N", "N", "N", "N", "N", "N", "N", "Hf", "Hf", "Hf", "Hf", "Hf", "Hf", "Hf", "Hf", "Hf", "Hf", "Hf", "N", "N", "N", "N", "N", "N", "N", "N", "N", "N", "N", "Hf", "Hf", "Hf", "Hf", "Hf", "Hf", "Hf", "Hf", "Hf", "Hf", "Hf", "N", "N", "N", "N", "N", "N", "N", "N", "N", "N", "N", "Hf", "Hf", "Hf", "Hf", "Hf", "Hf", "Hf", "Hf", "Hf", "Hf", "Hf", "In", "In", "In", "In", "In", "In", "In", "In", "In", "In", "In", "In", "In", "In", "In", "In", "In", "In", "In", "In", "In", "In", "In", "In", "In", "In", "In", "In", "In", "In", "In", "In", "In", "In", "In", "In", "In", "In", "In", "In", "In", "In", "In", "In", "In", "In", "In", "In"], "positions_angstrom": [[-4.789, 7.981, 5.5], [-4.789, 11.174, 5.5], [-4.789, 14.366, 5.5], [-1.596, 4.788, 5.5], [-1.596, 7.981, 5.5], [-1.596, 11.174, 5.5], [-4.789, 4.788, 5.5], [-7.982, 7.981, 5.5], [-7.982, 11.174, 5.5], [1.596, 7.981, 5.5], [-1.596, 1.596, 5.5], [-6.385, 6.385, 5.663], [-6.385, 9.578, 5.663], [-6.385, 12.77, 5.663], [-3.192, 3.192, 5.663], [-3.192, 6.385, 5.663], [-3.192, 9.578, 5.663], [-3.192, 12.77, 5.663], [-6.385, 15.963, 5.663], [0.0, 3.192, 5.663], [0.0, 6.385, 5.663], [0.0, 9.578, 5.663], [-6.385, 6.385, 7.816], [-6.385, 9.578, 7.816], [-6.385, 12.77, 7.816], [-3.193, 3.193, 7.816], [-3.193, 6.385, 7.816], [-3.193, 9.578, 7.816], [-3.193, 12.77, 7.816], [0.0, 0.0, 7.816], [0.0, 3.193, 7.816], [0.0, 6.385, 7.816], [0.0, 9.578, 7.816], [-4.789, 7.982, 7.816], [-4.789, 11.174, 7.816], [-4.789, 14.367, 7.816], [-1.596, 4.789, 7.816], [-1.596, 7.982, 7.816], [-1.596, 11.174, 7.816], [-4.789, 4.789, 7.816], [-7.982, 7.982, 7.816], [1.596, 4.789, 7.816], [1.596, 7.982, 7.816], [-1.596, 1.596, 7.816], [-4.786, 7.98, 10.185], [-4.786, 11.176, 10.181], [-4.788, 14.366, 10.204], [-1.597, 4.794, 10.174], [-1.596, 7.985, 10.21], [-1.595, 11.177, 10.202], [-4.787, 4.792, 10.201], [-7.98, 7.979, 10.173], [1.597, 4.793, 10.161], [1.596, 7.984, 10.198], [-1.597, 1.596, 10.183], [-6.386, 6.373, 10.069], [-6.38, 9.573, 10.057], [-6.386, 12.779, 10.062], [-3.204, 3.196, 10.066], [-3.194, 6.392, 10.074], [-3.183, 9.576, 10.07], [-3.194, 12.774, 10.069], [-0.002, -0.008, 10.065], [-0.005, 3.193, 10.055], [-0.008, 6.402, 10.067], [-0.005, 9.578, 10.072], [-6.384, 6.397, 12.292], [-6.398, 9.577, 12.284], [-6.398, 12.755, 12.278], [-3.169, 3.196, 12.277], [-3.182, 6.385, 12.308], [-3.202, 9.585, 12.283], [-3.197, 12.761, 12.274], [3.198, 9.59, 12.276], [0.008, 3.194, 12.278], [0.004, 6.372, 12.288], [0.014, 9.591, 12.282], [-4.786, 7.987, 12.411], [-4.797, 11.158, 12.388], [-4.819, 14.331, 12.458], [-1.595, 4.797, 12.381], [-1.572, 8.023, 12.488], [-1.585, 11.187, 12.442], [-4.815, 4.763, 12.457], [-7.973, 7.974, 12.373], [1.589, 4.786, 12.349], [1.597, 7.992, 12.434], [-1.575, 1.614, 12.388], [-2.124, 18.495, 15.354], [-3.309, 15.363, 15.128], [-1.336, 21.59, 15.373], [-4.505, 20.809, 15.458], [-5.358, 17.739, 15.427], [-6.484, 14.521, 15.304], [-6.41, 23.373, 15.29], [-7.653, 20.148, 15.415], [-8.47, 17.08, 15.452], [-8.47, 25.711, 15.334], [-9.652, 22.472, 15.001], [-10.904, 19.256, 15.303], [-2.018, 16.455, 17.938], [-3.128, 13.274, 17.916], [-0.954, 19.651, 18.016], [-4.143, 18.865, 18.044], [-5.191, 15.667, 17.977], [-3.136, 22.079, 17.981], [-6.347, 21.341, 18.008], [-7.338, 18.122, 18.091], [-5.209, 24.512, 18.01], [-8.42, 23.694, 17.978], [-9.537, 20.517, 17.951], [-10.538, 17.305, 18.044], [-0.774, 17.646, 20.697], [-1.838, 14.454, 20.697], [0.29, 20.839, 20.697], [-2.902, 20.041, 20.697], [-3.967, 16.848, 20.697], [-5.031, 13.656, 20.697], [-5.031, 22.435, 20.697], [-6.095, 19.243, 20.697], [-7.159, 16.05, 20.697], [-7.159, 24.83, 20.697], [-8.224, 21.637, 20.697], [-9.288, 18.444, 20.697], [-2.686, 18.049, 23.396], [-3.75, 14.857, 23.396], [-1.621, 21.242, 23.396], [-4.814, 20.444, 23.396], [-5.878, 17.251, 23.396], [-3.75, 23.636, 23.396], [-6.942, 22.838, 23.396], [-8.007, 19.646, 23.396], [-9.071, 16.453, 23.396], [-9.071, 25.233, 23.396], [-10.135, 22.04, 23.396], [-11.199, 18.847, 23.396]]}, "structure_relaxed_by_DFT": {"cell_angstrom": [[3.193, 9.578, 0.0], [-9.578, 6.385, 0.0], [0.0, 0.0, 28.896]], "elements": ["N", "N", "N", "N", "N", "N", "N", "N", "N", "N", "N", "Hf", "Hf", "Hf", "Hf", "Hf", "Hf", "Hf", "Hf", "Hf", "Hf", "Hf", "N", "N", "N", "N", "N", "N", "N", "N", "N", "N", "N", "Hf", "Hf", "Hf", "Hf", "Hf", "Hf", "Hf", "Hf", "Hf", "Hf", "Hf", "N", "N", "N", "N", "N", "N", "N", "N", "N", "N", "N", "Hf", "Hf", "Hf", "Hf", "Hf", "Hf", "Hf", "Hf", "Hf", "Hf", "Hf", "N", "N", "N", "N", "N", "N", "N", "N", "N", "N", "N", "Hf", "Hf", "Hf", "Hf", "Hf", "Hf", "Hf", "Hf", "Hf", "Hf", "Hf", "In", "In", "In", "In", "In", "In", "In", "In", "In", "In", "In", "In", "In", "In", "In", "In", "In", "In", "In", "In", "In", "In", "In", "In", "In", "In", "In", "In", "In", "In", "In", "In", "In", "In", "In", "In", "In", "In", "In", "In", "In", "In", "In", "In", "In", "In", "In", "In"], "positions_angstrom": [[-4.789, 7.981, 5.5], [-4.789, 11.174, 5.5], [-4.789, 14.366, 5.5], [-1.596, 4.788, 5.5], [-1.596, 7.981, 5.5], [-1.596, 11.174, 5.5], [-4.789, 4.788, 5.5], [-7.982, 7.981, 5.5], [-7.982, 11.174, 5.5], [1.596, 7.981, 5.5], [-1.596, 1.596, 5.5], [-6.385, 6.385, 5.663], [-6.385, 9.578, 5.663], [-6.385, 12.77, 5.663], [-3.192, 3.192, 5.663], [-3.192, 6.385, 5.663], [-3.192, 9.578, 5.663], [-3.192, 12.77, 5.663], [-6.385, 15.963, 5.663], [0.0, 3.192, 5.663], [0.0, 6.385, 5.663], [0.0, 9.578, 5.663], [-6.385, 6.385, 7.816], [-6.385, 9.578, 7.816], [-6.385, 12.77, 7.816], [-3.193, 3.193, 7.816], [-3.193, 6.385, 7.816], [-3.193, 9.578, 7.816], [-3.193, 12.77, 7.816], [0.0, 0.0, 7.816], [0.0, 3.193, 7.816], [0.0, 6.385, 7.816], [0.0, 9.578, 7.816], [-4.789, 7.982, 7.816], [-4.789, 11.174, 7.816], [-4.789, 14.367, 7.816], [-1.596, 4.789, 7.816], [-1.596, 7.982, 7.816], [-1.596, 11.174, 7.816], [-4.789, 4.789, 7.816], [-7.982, 7.982, 7.816], [1.596, 4.789, 7.816], [1.596, 7.982, 7.816], [-1.596, 1.596, 7.816], [-4.79, 7.981, 10.161], [-4.791, 11.174, 10.171], [-4.792, 14.362, 10.196], [-1.597, 4.787, 10.151], [-1.597, 7.986, 10.187], [-1.598, 11.176, 10.196], [-4.79, 4.785, 10.183], [-7.983, 7.977, 10.158], [1.594, 4.79, 10.143], [1.595, 7.984, 10.192], [-1.596, 1.595, 10.181], [-6.388, 6.368, 10.059], [-6.377, 9.572, 10.044], [-6.385, 12.779, 10.056], [-3.206, 3.189, 10.058], [-3.195, 6.389, 10.059], [-3.179, 9.58, 10.061], [-3.196, 12.767, 10.065], [-0.002, -0.011, 10.061], [-0.004, 3.189, 10.043], [-0.004, 6.405, 10.054], [-0.0, 9.582, 10.068], [-6.384, 6.409, 12.239], [-6.411, 9.585, 12.236], [-6.403, 12.749, 12.249], [-3.168, 3.197, 12.242], [-3.183, 6.372, 12.236], [-3.222, 9.58, 12.245], [-3.201, 12.764, 12.25], [3.197, 9.592, 12.248], [0.014, 3.198, 12.234], [0.001, 6.354, 12.241], [0.003, 9.586, 12.249], [-4.78, 7.977, 12.407], [-4.796, 11.16, 12.408], [-4.817, 14.335, 12.486], [-1.603, 4.796, 12.372], [-1.578, 8.015, 12.482], [-1.589, 11.181, 12.483], [-4.82, 4.762, 12.456], [-7.972, 7.973, 12.38], [1.59, 4.789, 12.35], [1.593, 7.993, 12.471], [-1.578, 1.61, 12.424], [-2.344, 18.503, 15.244], [-3.323, 15.327, 15.123], [-1.257, 21.633, 15.308], [-4.502, 20.805, 15.378], [-5.551, 17.666, 15.347], [-6.534, 14.478, 15.273], [-6.485, 23.283, 15.196], [-7.681, 20.021, 15.327], [-8.671, 16.886, 15.345], [-8.652, 25.644, 15.22], [-9.678, 22.48, 14.986], [-10.827, 19.223, 15.255], [-2.025, 16.451, 17.814], [-3.101, 13.286, 17.837], [-0.96, 19.623, 17.866], [-4.171, 18.821, 17.911], [-5.207, 15.643, 17.868], [-3.11, 22.033, 17.876], [-6.339, 21.264, 17.882], [-7.377, 18.043, 17.947], [-5.24, 24.425, 17.895], [-8.439, 23.634, 17.839], [-9.525, 20.495, 17.85], [-10.564, 17.255, 17.912], [-0.725, 17.692, 20.502], [-1.789, 14.5, 20.502], [0.339, 20.885, 20.502], [-2.854, 20.087, 20.502], [-3.918, 16.894, 20.502], [-4.982, 13.702, 20.502], [-4.982, 22.481, 20.502], [-6.046, 19.289, 20.502], [-7.11, 16.096, 20.502], [-7.11, 24.876, 20.502], [-8.175, 21.683, 20.502], [-9.239, 18.491, 20.502], [-2.637, 18.095, 23.201], [-3.701, 14.903, 23.201], [-1.572, 21.288, 23.201], [-4.765, 20.49, 23.201], [-5.829, 17.297, 23.201], [-3.701, 23.682, 23.201], [-6.894, 22.884, 23.201], [-7.958, 19.692, 23.201], [-9.022, 16.499, 23.201], [-9.022, 25.279, 23.201], [-10.086, 22.086, 23.201], [-11.15, 18.894, 23.201]]}, "work_of_adhesion_is_capped": "The calculated work to part is larger than the metal's own work of cohesion, so the work of adhesion is the latter. The work to part is the interface's, and a margin of under about 0.1 J/m² doesn't settle which would break first.", "run_times": ["search of a film's placings with PET-MAD (136 atoms): 73 s on 16 vCPUs (AMD EPYC).", "r²SCAN+rVV10 relaxation of a slab, 5 runs (48 to 136 atoms): 39 to 945 s each on 16 vCPUs (AMD EPYC, Intel Xeon)."]}